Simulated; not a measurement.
{"material": "amorphous TiO₂ on Ge", "family": "amorphous insulators on silicon, germanium and other cubic channels", "design": {"channel": "Ge", "host": "Ti", "guest": null, "share": 0.2, "nitrogen": 0}, "what": "one periodic stack of amorphous TiO₂ and Ge(001), with two interfaces", "formula": "Ti42Ge88O100", "method": "A stack is periodic, with two abrupt interfaces on Ge(001), and has no native oxide, interlayer, hydrogen or fixed charge. The insulator has just enough extra anions to take the electrons of the faces' cut bonds. The insulator was melted and quenched between the faces by the learned potential PET-MAD, with every mass set to 25 u, under restraints that keep the channel whole, its back bonds free of anions, the anions apart and the film unpolarised. Then r²SCAN relaxed it for up to about eight steps at one k-point, with the channel's inner planes held, and lined up the two sides by the potentials at their atoms. The insulator's edges are medians over 6 cells of the glass alone, which PET-MAD quenched and r²SCAN relaxed. They are from PBE0 with 1/ε∞ of exact exchange, in one snapshot of PET-MAD's zero-point and 300 K vibrations. The channel's edges are HSE06's at r²SCAN's lattice, with the valence edge raised as spin–orbit coupling raises r²SCAN's. The code is our DFT code, but for the channel's lattice and spin–orbit shift and the glass's ε∞, which are VASP's.", "check_against_measurements": {"summary": "This method failed its check, against internal photoemission from one group on 12 channels and photoemission from seven groups on silicon. Between channels, a change in the insulator's conduction edge over the channel's valence edge was 0.68 eV off (root mean square), where 0.5 was allowed and predicting no change gives 0.70. A change of insulator was 0.69 eV off for electrons, against 0.64, and 0.87 for holes, against 0.92. Without silica, both were about twice as far off as predicting no change. Against internal photoemission, the conduction edges of insulators other than silica lay 0.5 eV too low on silicon, on average, and 0.5 eV too high on germanium. Barriers for holes were 0.7 eV too high on average, and Al₂O₃'s and HfO₂'s on silicon 0.9 to 2.3 eV too high. Nine of the alloy channels weren't compared, SiGe among them. The channel's gap, which the barrier for electrons subtracts, is unchecked, as are the density, the permittivity and the bonds.", "properties": {}}, "caveats": ["The potential feels no long-range field, and it sets where the ions near the interface end up, and so the interface's dipole. Melting eight pairs again in r²SCAN moved their mean barriers by up to 0.7 eV, and the standard errors leave that out.", "A stack has a gap if r²SCAN gives it over 0.3 eV at its one k-point. The others are averaged in, and the mean is unsound if they are the majority.", "By our own rule, a cell is partly crystallised if its cations' strongest Bragg peak is over half a perfect crystal's. Glassy ones have 0.15 to 0.4 of it, and some lie between.", "The hybrid's gaps of these glasses can miss those of real films by about 2 eV either way. Silica's is 9.9 eV against a measured 8.9 (Afanas'ev and Stesmans, 2000)."], "this_stack": {"electron_barrier_ev": 1.032, "hole_barrier_ev": 3.011, "r2scan_gap_at_one_k_point_ev": 0.802}, "mean_of_all_stacks": {"electron_barrier_ev": 0.962, "hole_barrier_ev": 3.081, "percent_with_a_gap": 100.0}, "partly_crystallised": false, "strongest_bragg_peak_of_the_cations": 0.206, "mean_atom_of_the_channel_faces": {"bonds_to_insulator_anions": 2.0, "bonds_to_insulator_cations": 0.0, "bonds_along_the_face": 0.0, "share_with_under_four_bonds": 0.0}, "largest_force_left_ev_angstrom": 0.094, "quench_ps": 14.1, "structure_from_learned_potential": {"lattice_angstrom": [[11.361, 0.0, 0.0], [0.0, 11.361, 0.0], [0.0, 0.0, 32.728]], "sites_fractional": [["Ge", 0.9774, 0.9731, 0.4253], ["Ge", 0.1828, 0.1828, 0.4388], ["Ge", 0.0201, 0.5307, 0.4352], ["Ge", 0.2411, 0.7312, 0.433], ["Ge", 0.5271, 0.0151, 0.4429], ["Ge", 0.7336, 0.2332, 0.4302], ["Ge", 0.5608, 0.5519, 0.4412], ["Ge", 0.768, 0.7634, 0.4264], ["Ge", 0.1182, 0.3635, 0.3975], ["Ge", 0.3657, 0.1143, 0.3992], ["Ge", 0.1266, 0.8639, 0.388], ["Ge", 0.3905, 0.6211, 0.3953], ["Ge", 0.6264, 0.387, 0.3938], ["Ge", 0.8674, 0.1193, 0.3869], ["Ge", 0.623, 0.8818, 0.3911], ["Ge", 0.8838, 0.626, 0.3869], ["Ge", 0.9976, 0.251, 0.3483], ["Ge", 0.2524, 0.998, 0.3487], ["Ge", 0.0022, 0.7493, 0.3442], ["Ge", 0.2531, 0.4932, 0.3522], ["Ge", 0.4931, 0.2511, 0.3525], ["Ge", 0.7444, 0.9981, 0.3451], ["Ge", 0.4991, 0.7513, 0.3488], ["Ge", 0.7517, 0.4994, 0.3473], ["Ge", 0.125, 0.125, 0.3037], ["Ge", 0.375, 0.375, 0.3037], ["Ge", 0.125, 0.625, 0.3037], ["Ge", 0.375, 0.875, 0.3037], ["Ge", 0.625, 0.125, 0.3037], ["Ge", 0.875, 0.375, 0.3037], ["Ge", 0.625, 0.625, 0.3037], ["Ge", 0.875, 0.875, 0.3037], ["Ge", 0.0, 0.0, 0.2603], ["Ge", 0.25, 0.25, 0.2603], ["Ge", 0.0, 0.5, 0.2603], ["Ge", 0.25, 0.75, 0.2603], ["Ge", 0.5, 0.0, 0.2603], ["Ge", 0.75, 0.25, 0.2603], ["Ge", 0.5, 0.5, 0.2603], ["Ge", 0.75, 0.75, 0.2603], ["Ge", 0.125, 0.375, 0.217], ["Ge", 0.375, 0.125, 0.217], ["Ge", 0.125, 0.875, 0.217], ["Ge", 0.375, 0.625, 0.217], ["Ge", 0.625, 0.375, 0.217], ["Ge", 0.875, 0.125, 0.217], ["Ge", 0.625, 0.875, 0.217], ["Ge", 0.875, 0.625, 0.217], ["Ge", 0.0, 0.25, 0.1736], ["Ge", 0.25, 0.0, 0.1736], ["Ge", 0.0, 0.75, 0.1736], ["Ge", 0.25, 0.5, 0.1736], ["Ge", 0.5, 0.25, 0.1736], ["Ge", 0.75, 0.0, 0.1736], ["Ge", 0.5, 0.75, 0.1736], ["Ge", 0.75, 0.5, 0.1736], ["Ge", 0.125, 0.125, 0.1302], ["Ge", 0.375, 0.375, 0.1302], ["Ge", 0.125, 0.625, 0.1302], ["Ge", 0.375, 0.875, 0.1302], ["Ge", 0.625, 0.125, 0.1302], ["Ge", 0.875, 0.375, 0.1302], ["Ge", 0.625, 0.625, 0.1302], ["Ge", 0.875, 0.875, 0.1302], ["Ge", 0.0026, 0.9975, 0.0854], ["Ge", 0.2488, 0.2568, 0.0831], ["Ge", 0.0026, 0.5004, 0.0848], ["Ge", 0.25, 0.7523, 0.0855], ["Ge", 0.4881, 0.0071, 0.0875], ["Ge", 0.7549, 0.2491, 0.0874], ["Ge", 0.5005, 0.4953, 0.0857], ["Ge", 0.7475, 0.7538, 0.0883], ["Ge", 0.1276, 0.384, 0.0365], ["Ge", 0.3793, 0.1348, 0.0394], ["Ge", 0.1299, 0.8785, 0.0398], ["Ge", 0.3745, 0.6239, 0.0437], ["Ge", 0.6364, 0.3738, 0.0437], ["Ge", 0.8785, 0.1265, 0.0437], ["Ge", 0.6091, 0.8733, 0.0493], ["Ge", 0.8815, 0.6398, 0.0461], ["Ge", 0.0111, 0.2375, 0.9969], ["Ge", 0.2333, 0.0287, 0.9969], ["Ge", 0.012, 0.7421, 0.9969], ["Ge", 0.2343, 0.5404, 0.9936], ["Ge", 0.5425, 0.227, 0.9986], ["Ge", 0.7266, 0.007, 0.0111], ["Ge", 0.5232, 0.7241, 0.0029], ["Ge", 0.7475, 0.5259, 0.0053], ["O", 0.345, 0.5646, 0.8719], ["O", 0.6177, 0.9812, 0.666], ["O", 0.9527, 0.5355, 0.4834], ["O", 0.1853, 0.4507, 0.8384], ["O", 0.3649, 0.9734, 0.6684], ["O", 0.2911, 0.5515, 0.9428], ["O", 0.789, 0.6587, 0.895], ["O", 0.8238, 0.4875, 0.9605], ["O", 0.2692, 0.9967, 0.9459], ["O", 0.2124, 0.8282, 0.7262], ["O", 0.5241, 0.3019, 0.9524], ["Ti", 0.3598, 0.475, 0.8229], ["Ti", 0.3372, 0.9463, 0.7213], ["O", 0.7468, 0.4518, 0.8762], ["O", 0.9322, 0.1969, 0.7735], ["Ti", 0.9371, 0.5575, 0.6179], ["O", 0.013, 0.5355, 0.8854], ["Ti", 0.8622, 0.0481, 0.7558], ["O", 0.542, 0.3155, 0.7534], ["O", 0.8018, 0.2842, 0.4748], ["O", 0.631, 0.1045, 0.9844], ["O", 0.5511, 0.51, 0.9133], ["O", 0.2282, 0.9857, 0.5338], ["O", 0.4868, 0.0395, 0.8901], ["O", 0.9561, 0.4608, 0.7053], ["Ti", 0.6189, 0.3467, 0.9095], ["O", 0.1342, 0.3088, 0.7367], ["Ti", 0.5657, 0.3524, 0.6974], ["O", 0.9753, 0.4048, 0.6157], ["O", 0.1516, 0.2042, 0.8125], ["O", 0.607, 0.9226, 0.8313], ["O", 0.517, 0.4985, 0.489], ["Ti", 0.0277, 0.8032, 0.8496], ["Ti", 0.0818, 0.4621, 0.7363], ["O", 0.3873, 0.3245, 0.8205], ["O", 0.9643, 0.7883, 0.9486], ["O", 0.5441, 0.4871, 0.8261], ["O", 0.4946, 0.9795, 0.7381], ["O", 0.1061, 0.6243, 0.9819], ["O", 0.4597, 0.3956, 0.6578], ["Ti", 0.8861, 0.1847, 0.9065], ["Ti", 0.7677, 0.9601, 0.8461], ["O", 0.9362, 0.2726, 0.5492], ["O", 0.3379, 0.6229, 0.6282], ["O", 0.1335, 0.7291, 0.5336], ["O", 0.7466, 0.2535, 0.9184], ["O", 0.5062, 0.1454, 0.8042], ["O", 0.302, 0.8016, 0.4759], ["O", 0.4204, 0.1603, 0.5353], ["Ti", 0.6696, 0.9467, 0.7136], ["O", 0.8031, 0.5818, 0.7471], ["Ti", 0.4483, 0.6285, 0.9123], ["Ti", 0.3701, 0.3399, 0.6164], ["O", 0.4397, 0.3887, 0.5691], ["O", 0.1661, 0.3709, 0.9099], ["O", 0.5628, 0.7088, 0.8782], ["Ti", 0.5462, 0.886, 0.8787], ["O", 0.8083, 0.1053, 0.8548], ["O", 0.2014, 0.5424, 0.7045], ["Ti", 0.8111, 0.7178, 0.7699], ["O", 0.6183, 0.1418, 0.4481], ["O", 0.5257, 0.1858, 0.6916], ["Ti", 0.0383, 0.5967, 0.5273], ["Ti", 0.5672, 0.333, 0.812], ["O", 0.3058, 0.9995, 0.8438], ["O", 0.141, 0.6224, 0.4525], ["O", 0.9244, 0.6116, 0.5655], ["Ti", 0.1376, 0.264, 0.8672], ["Ti", 0.8879, 0.3085, 0.8107], ["O", 0.2202, 0.4045, 0.6256], ["O", 0.8984, 0.8774, 0.8714], ["O", 0.3829, 0.8099, 0.8811], ["O", 0.6867, 0.1517, 0.5407], ["O", 0.0735, 0.0729, 0.4532], ["Ti", 0.0634, 0.3376, 0.5744], ["Ti", 0.4245, 0.1381, 0.8549], ["O", 0.6362, 0.624, 0.9895], ["Ti", 0.2743, 0.8356, 0.8442], ["O", 0.1117, 0.4646, 0.545], ["O", 0.5269, 0.9718, 0.4947], ["Ti", 0.2092, 0.5502, 0.6486], ["O", 0.1465, 0.6838, 0.8544], ["O", 0.9425, 0.6868, 0.8174], ["Ti", 0.4809, 0.0636, 0.6444], ["Ti", 0.5476, 0.0691, 0.541], ["O", 0.373, 0.795, 0.5669], ["Ti", 0.2585, 0.8279, 0.5295], ["O", 0.9774, 0.4381, 0.7919], ["O", 0.5452, 0.6092, 0.5714], ["O", 0.6701, 0.6622, 0.4541], ["O", 0.1814, 0.2241, 0.5735], ["O", 0.1246, 0.1351, 0.9868], ["O", 0.3929, 0.1861, 0.6242], ["Ti", 0.8604, 0.5262, 0.9075], ["Ti", 0.8445, 0.8905, 0.9307], ["O", 0.8869, 0.0414, 0.9337], ["Ti", 0.563, 0.6865, 0.6998], ["O", 0.5485, 0.7357, 0.6479], ["O", 0.7731, 0.8872, 0.981], ["O", 0.6953, 0.4007, 0.5465], ["O", 0.731, 0.323, 0.8061], ["Ti", 0.0705, 0.8657, 0.7507], ["O", 0.692, 0.0922, 0.7496], ["O", 0.6093, 0.5332, 0.7044], ["O", 0.0747, 0.624, 0.634], ["O", 0.2877, 0.1887, 0.8819], ["O", 0.1272, 0.6024, 0.7721], ["O", 0.1439, 0.8898, 0.8817], ["Ti", 0.1282, 0.1662, 0.7613], ["Ti", 0.2609, 0.1426, 0.5347], ["Ti", 0.7906, 0.4942, 0.6981], ["O", 0.4185, 0.7214, 0.7204], ["O", 0.4583, 0.7412, 0.9549], ["O", 0.7233, 0.3489, 0.6887], ["O", 0.55, 0.2682, 0.8679], ["O", 0.8295, 0.9299, 0.7918], ["O", 0.3544, 0.5326, 0.7715], ["O", 0.0992, 0.8707, 0.8056], ["Ti", 0.5399, 0.1383, 0.7495], ["O", 0.3192, 0.7605, 0.7961], ["Ti", 0.6673, 0.6012, 0.8582], ["O", 0.0319, 0.0239, 0.7444], ["Ti", 0.552, 0.4725, 0.5432], ["O", 0.6769, 0.7824, 0.728], ["O", 0.8091, 0.5777, 0.6521], ["Ti", 0.4543, 0.7019, 0.603], ["Ti", 0.0536, 0.5664, 0.8203], ["Ti", 0.2921, 0.6673, 0.7525], ["O", 0.8746, 0.8685, 0.4498], ["O", 0.6966, 0.9072, 0.9005], ["Ti", 0.2125, 0.034, 0.8954], ["O", 0.5242, 0.0134, 0.5926], ["O", 0.948, 0.776, 0.7414], ["O", 0.9586, 0.27, 0.9483], ["O", 0.8286, 0.9766, 0.7087], ["Ti", 0.1853, 0.5185, 0.8941], ["O", 0.2244, 0.222, 0.4881], ["O", 0.2621, 0.0718, 0.7427], ["O", 0.96, 0.2905, 0.8614], ["O", 0.7137, 0.6822, 0.8143], ["Ti", 0.784, 0.2758, 0.53], ["O", 0.0798, 0.1269, 0.8917]]}, "structure_after_r2scan": {"lattice_angstrom": [[11.361, 0.0, 0.0], [0.0, 11.361, 0.0], [0.0, 0.0, 32.728]], "sites_fractional": [["Ge", 0.9764, 0.9744, 0.4247], ["Ge", 0.1819, 0.1839, 0.4379], ["Ge", 0.0215, 0.5329, 0.434], ["Ge", 0.2414, 0.733, 0.4314], ["Ge", 0.5241, 0.0184, 0.4401], ["Ge", 0.7306, 0.2335, 0.428], ["Ge", 0.5601, 0.5532, 0.439], ["Ge", 0.7674, 0.7643, 0.4257], ["Ge", 0.1165, 0.3632, 0.3978], ["Ge", 0.3618, 0.1147, 0.3984], ["Ge", 0.1254, 0.8654, 0.3879], ["Ge", 0.3912, 0.6249, 0.3945], ["Ge", 0.6274, 0.3887, 0.3926], ["Ge", 0.8666, 0.1198, 0.3866], ["Ge", 0.6228, 0.883, 0.3908], ["Ge", 0.8841, 0.6272, 0.3868], ["Ge", 0.9977, 0.2509, 0.3476], ["Ge", 0.2513, 0.9978, 0.3477], ["Ge", 0.0023, 0.7497, 0.3436], ["Ge", 0.2532, 0.4939, 0.3519], ["Ge", 0.4929, 0.2516, 0.3517], ["Ge", 0.7444, 0.9979, 0.3445], ["Ge", 0.5004, 0.7523, 0.3476], ["Ge", 0.7526, 0.5006, 0.3463], ["Ge", 0.125, 0.125, 0.3037], ["Ge", 0.375, 0.375, 0.3037], ["Ge", 0.125, 0.625, 0.3037], ["Ge", 0.375, 0.875, 0.3037], ["Ge", 0.625, 0.125, 0.3037], ["Ge", 0.875, 0.375, 0.3037], ["Ge", 0.625, 0.625, 0.3037], ["Ge", 0.875, 0.875, 0.3037], ["Ge", 0.0, 0.0, 0.2603], ["Ge", 0.25, 0.25, 0.2603], ["Ge", 0.0, 0.5, 0.2603], ["Ge", 0.25, 0.75, 0.2603], ["Ge", 0.5, 0.0, 0.2603], ["Ge", 0.75, 0.25, 0.2603], ["Ge", 0.5, 0.5, 0.2603], ["Ge", 0.75, 0.75, 0.2603], ["Ge", 0.125, 0.375, 0.217], ["Ge", 0.375, 0.125, 0.217], ["Ge", 0.125, 0.875, 0.217], ["Ge", 0.375, 0.625, 0.217], ["Ge", 0.625, 0.375, 0.217], ["Ge", 0.875, 0.125, 0.217], ["Ge", 0.625, 0.875, 0.217], ["Ge", 0.875, 0.625, 0.217], ["Ge", 0.0, 0.25, 0.1736], ["Ge", 0.25, 0.0, 0.1736], ["Ge", 0.0, 0.75, 0.1736], ["Ge", 0.25, 0.5, 0.1736], ["Ge", 0.5, 0.25, 0.1736], ["Ge", 0.75, 0.0, 0.1736], ["Ge", 0.5, 0.75, 0.1736], ["Ge", 0.75, 0.5, 0.1736], ["Ge", 0.125, 0.125, 0.1302], ["Ge", 0.375, 0.375, 0.1302], ["Ge", 0.125, 0.625, 0.1302], ["Ge", 0.375, 0.875, 0.1302], ["Ge", 0.625, 0.125, 0.1302], ["Ge", 0.875, 0.375, 0.1302], ["Ge", 0.625, 0.625, 0.1302], ["Ge", 0.875, 0.875, 0.1302], ["Ge", 0.0031, 0.9976, 0.0857], ["Ge", 0.2498, 0.2552, 0.0835], ["Ge", 0.0032, 0.5005, 0.0853], ["Ge", 0.2503, 0.7517, 0.0858], ["Ge", 0.4898, 0.0049, 0.0877], ["Ge", 0.755, 0.2485, 0.0876], ["Ge", 0.5007, 0.4942, 0.0861], ["Ge", 0.7481, 0.7522, 0.0885], ["Ge", 0.1277, 0.3824, 0.0369], ["Ge", 0.3796, 0.1317, 0.0393], ["Ge", 0.1295, 0.877, 0.0396], ["Ge", 0.376, 0.6238, 0.0439], ["Ge", 0.6351, 0.3721, 0.0434], ["Ge", 0.8789, 0.1254, 0.0435], ["Ge", 0.6109, 0.8716, 0.0491], ["Ge", 0.8804, 0.6369, 0.0457], ["Ge", 0.0139, 0.2345, 0.9979], ["Ge", 0.2335, 0.0264, 0.9974], ["Ge", 0.0129, 0.7388, 0.9977], ["Ge", 0.234, 0.5387, 0.995], ["Ge", 0.5435, 0.2233, 0.9994], ["Ge", 0.7281, 0.0055, 0.0116], ["Ge", 0.5242, 0.7228, 0.003], ["Ge", 0.7457, 0.5233, 0.0057], ["O", 0.348, 0.5595, 0.8728], ["O", 0.6189, 0.9782, 0.6643], ["O", 0.9539, 0.542, 0.4825], ["O", 0.1901, 0.4418, 0.8398], ["O", 0.3628, 0.976, 0.6658], ["O", 0.2906, 0.5477, 0.9437], ["O", 0.7918, 0.6536, 0.8946], ["O", 0.8184, 0.4812, 0.9601], ["O", 0.271, 0.9956, 0.9458], ["O", 0.2209, 0.8268, 0.7252], ["O", 0.5286, 0.2951, 0.952], ["Ti", 0.3649, 0.4676, 0.8241], ["Ti", 0.3348, 0.9521, 0.7189], ["O", 0.7495, 0.4471, 0.876], ["O", 0.9354, 0.1892, 0.7721], ["Ti", 0.9426, 0.5528, 0.6176], ["O", 0.014, 0.5259, 0.885], ["Ti", 0.8642, 0.0386, 0.7546], ["O", 0.5501, 0.3116, 0.7528], ["O", 0.7953, 0.286, 0.4734], ["O", 0.6332, 0.1026, 0.9846], ["O", 0.5549, 0.5032, 0.9139], ["O", 0.2229, 0.9852, 0.5331], ["O", 0.4902, 0.0356, 0.8883], ["O", 0.9635, 0.4616, 0.7054], ["Ti", 0.6246, 0.3388, 0.9099], ["O", 0.1366, 0.3068, 0.7365], ["Ti", 0.577, 0.3496, 0.6967], ["O", 0.9794, 0.3995, 0.6154], ["O", 0.1503, 0.2004, 0.812], ["O", 0.6123, 0.9168, 0.8301], ["O", 0.5146, 0.4977, 0.4868], ["Ti", 0.0346, 0.7965, 0.8499], ["Ti", 0.0884, 0.4604, 0.7368], ["O", 0.3918, 0.3167, 0.8204], ["O", 0.9651, 0.7815, 0.9488], ["O", 0.5476, 0.4803, 0.8263], ["O", 0.4923, 0.9778, 0.736], ["O", 0.1047, 0.6195, 0.9829], ["O", 0.4776, 0.3964, 0.6553], ["Ti", 0.8949, 0.1799, 0.9069], ["Ti", 0.774, 0.9523, 0.8453], ["O", 0.9272, 0.2711, 0.547], ["O", 0.3425, 0.6213, 0.6267], ["O", 0.1318, 0.727, 0.5332], ["O", 0.7518, 0.2451, 0.9168], ["O", 0.5121, 0.1415, 0.8029], ["O", 0.2989, 0.8034, 0.4753], ["O", 0.4159, 0.1592, 0.5356], ["Ti", 0.6705, 0.9411, 0.7118], ["O", 0.8075, 0.5802, 0.7473], ["Ti", 0.4537, 0.6213, 0.913], ["Ti", 0.3797, 0.343, 0.6163], ["O", 0.4359, 0.3918, 0.5668], ["O", 0.1686, 0.3665, 0.9111], ["O", 0.5638, 0.7025, 0.8779], ["Ti", 0.5506, 0.8823, 0.8775], ["O", 0.8163, 0.0969, 0.8521], ["O", 0.2076, 0.545, 0.7057], ["Ti", 0.8198, 0.7147, 0.7712], ["O", 0.6131, 0.1457, 0.4461], ["O", 0.5306, 0.1844, 0.6907], ["Ti", 0.0362, 0.595, 0.5275], ["Ti", 0.5732, 0.3268, 0.8117], ["O", 0.3092, 0.0005, 0.8409], ["O", 0.145, 0.621, 0.4499], ["O", 0.9232, 0.6094, 0.5661], ["Ti", 0.1449, 0.2632, 0.8678], ["Ti", 0.8932, 0.2983, 0.8108], ["O", 0.2316, 0.4031, 0.6291], ["O", 0.9043, 0.8701, 0.8705], ["O", 0.388, 0.8137, 0.8785], ["O", 0.6792, 0.1498, 0.5385], ["O", 0.072, 0.0759, 0.4523], ["Ti", 0.0555, 0.3332, 0.5714], ["Ti", 0.4295, 0.1366, 0.8532], ["O", 0.6381, 0.6246, 0.9893], ["Ti", 0.2798, 0.8384, 0.8416], ["O", 0.11, 0.4612, 0.5436], ["O", 0.5215, 0.9736, 0.4922], ["Ti", 0.2162, 0.5498, 0.6491], ["O", 0.1471, 0.6742, 0.8557], ["O", 0.9465, 0.6802, 0.8168], ["Ti", 0.4831, 0.0619, 0.6422], ["Ti", 0.5415, 0.0657, 0.539], ["O", 0.3717, 0.7956, 0.5655], ["Ti", 0.2554, 0.8272, 0.5284], ["O", 0.9799, 0.43, 0.7926], ["O", 0.5452, 0.6121, 0.5689], ["O", 0.669, 0.6622, 0.4529], ["O", 0.1733, 0.2219, 0.5732], ["O", 0.1251, 0.1318, 0.9868], ["O", 0.3989, 0.1879, 0.6229], ["Ti", 0.8612, 0.5197, 0.9079], ["Ti", 0.8481, 0.8858, 0.9308], ["O", 0.8948, 0.0357, 0.9326], ["Ti", 0.5687, 0.6789, 0.698], ["O", 0.5513, 0.7323, 0.6466], ["O", 0.7751, 0.8884, 0.9799], ["O", 0.6907, 0.4013, 0.5451], ["O", 0.7366, 0.3155, 0.8067], ["Ti", 0.077, 0.861, 0.7497], ["O", 0.6944, 0.0846, 0.7485], ["O", 0.6188, 0.5265, 0.7039], ["O", 0.0805, 0.6189, 0.6336], ["O", 0.2922, 0.1866, 0.8812], ["O", 0.1324, 0.5924, 0.7739], ["O", 0.1514, 0.8858, 0.8801], ["Ti", 0.1244, 0.1646, 0.7611], ["Ti", 0.2559, 0.1416, 0.5343], ["Ti", 0.7987, 0.4912, 0.6982], ["O", 0.4238, 0.6995, 0.7192], ["O", 0.461, 0.7365, 0.9541], ["O", 0.7345, 0.3436, 0.6893], ["O", 0.5563, 0.2624, 0.8674], ["O", 0.831, 0.9177, 0.79], ["O", 0.3567, 0.5221, 0.7726], ["O", 0.1048, 0.8618, 0.8046], ["Ti", 0.5433, 0.1351, 0.7477], ["O", 0.3224, 0.7537, 0.795], ["Ti", 0.6709, 0.5969, 0.8583], ["O", 0.0327, 0.0169, 0.7437], ["Ti", 0.5487, 0.4745, 0.5407], ["O", 0.6767, 0.7785, 0.7262], ["O", 0.8155, 0.5738, 0.6521], ["Ti", 0.4565, 0.7036, 0.6011], ["Ti", 0.0539, 0.5569, 0.8216], ["Ti", 0.2977, 0.6566, 0.7519], ["O", 0.874, 0.8694, 0.4492], ["O", 0.7018, 0.9018, 0.8993], ["Ti", 0.2185, 0.0316, 0.895], ["O", 0.5212, 0.0075, 0.591], ["O", 0.9564, 0.7688, 0.7404], ["O", 0.9613, 0.2657, 0.9488], ["O", 0.8304, 0.9692, 0.7072], ["Ti", 0.1891, 0.5153, 0.8951], ["O", 0.2226, 0.2214, 0.488], ["O", 0.2593, 0.0748, 0.7408], ["O", 0.9646, 0.2834, 0.8616], ["O", 0.7182, 0.6783, 0.8144], ["Ti", 0.7752, 0.2747, 0.5278], ["O", 0.0867, 0.1234, 0.8922]]}, "definitions": "The barrier for holes is the channel's valence edge less the insulator's, and that for electrons is the insulator's conduction edge less the channel's. By our own rule, the glass's valence edge passes over one filled level for every 20 anions, which in oxides usually puts it 0.2 to 0.7 eV under the highest, and with nitrogen can put it further. Its conduction edge passes over up to as many empty levels that are spread over fewer than ten atoms.", "run_times": ["r²SCAN and HSE06 on the channel's crystal in our DFT code (8 atoms): 44 s on 16 vCPUs (Intel Xeon).", "melt, quench and vibrations of the glass with PET-MAD, 6 runs (105 atoms): 1,273 to 3,228 s each on 4 vCPUs (AMD EPYC, Intel Xeon).", "r²SCAN relaxation of the glass in our DFT code, 6 runs (105 atoms): 143 to 1,404 s each on 16 vCPUs (AMD EPYC, Intel Xeon).", "levels of the glass in our DFT code, once with HSE06 and twice with dielectric-dependent PBE0, 6 runs (105 atoms): 282 to 732 s each on 16 vCPUs (AMD EPYC).", "melt and quench of the insulator on the channel with PET-MAD, 10 runs (230 atoms): 546 to 1,151 s each on 16 vCPUs (AMD EPYC, Intel Xeon).", "r²SCAN relaxation of the stack in our DFT code, 10 runs (230 atoms): 224 to 449 s each on 16 vCPUs (AMD EPYC, Intel Xeon)."]}